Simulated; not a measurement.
{"formula": "MnGeO3", "space_group": "Pbca", "property": "sound speeds, the Debye temperature, and rough estimates of the thermal conductivity", "method": {"name": "Christoffel's equation for sound, starting from the crystal as relaxed in MS2", "program": "VASP 6.6.1", "in_general": "The elastic constants, from strained cells in the ground state's own method, give the speeds and the Debye temperature. Cahill's model gives the conductivity of a glass, and Slack's formula a rough one for the crystal, with no scattering calculated and the anharmonicity guessed from Poisson's ratio. In our test on 51 measured crystals, with r²SCAN's elastic constants, Slack's was typically off by a factor of 2.6, either way. The ground state's own program gives the stresses. Our own scripts fit the elastic constants to them, and apply the published formulas."}, "values": {"longitudinal_sound_speed_of_a_polycrystal_in_km/s": null, "shear_sound_speed_of_a_polycrystal_in_km/s": null, "Debye_mean_of_the_sound_speeds_in_km/s": null, "highest_sound_speed_in_any_direction_in_km/s": null, "lowest_sound_speed_in_any_direction_in_km/s": null, "acoustic_impedance_of_a_polycrystal_in_MRayl": null, "Debye_temperature_from_the_elastic_constants_in_K": null, "least_lattice_thermal_conductivity_at_300_K_by_Cahill's_model_in_W/(m_K)": null, "lattice_thermal_conductivity_at_300_K_by_Slack's_formula_in_W/(m_K)": null}, "structure": {"cell": {"a": 5.458, "b": 19.324, "c": 9.273}, "sites": [["Mn", "8c", 0.1374, 0.1231, 0.1518], ["Mn", "8c", 0.149, 0.1227, 0.5122], ["Ge", "8c", 0.0411, 0.7293, 0.6579], ["Ge", "8c", 0.2029, 0.028, 0.8356], ["O", "8c", 0.0267, 0.6803, 0.1626], ["O", "8c", 0.0487, 0.6898, 0.4894], ["O", "8c", 0.111, 0.5556, 0.685], ["O", "8c", 0.1759, 0.5693, 0.9853], ["O", "8c", 0.1752, 0.1932, 0.7209], ["O", "8c", 0.1984, 0.5629, 0.3372]], "relaxed_in": "MS2", "starting_structure": "a calculated one from the Materials Project"}, "notes_on_the_results": {"notes": ["Sound, from the elastic constants by VASP's MS2: not settled, since a strained cell's calculation failed."]}, "run_times": {"this_calculation": ["The learned potential PET-OMat, finite-difference Hessian to precondition DFT's relaxation, 2 runs (80 atoms): 40 to 41 s each on 4 vCPUs (AMD EPYC).", "VASP, MS2 relaxation in a fixed cell for the elastic constants, unfinished (80 atoms, 64 k-points, spin-polarised): 5.0 h on 32 vCPUs (AMD EPYC).", "Together these used 160 vCPU-hours."]}}